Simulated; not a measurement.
{"subject": "Diffusion of one Fe adatom at an A step (with a square microfacet) of Os(0001)", "series": ["Adatoms at an A step (with a square microfacet) of Os(0001), in which the adatom changes", "Fe adatoms at an A step (with a square microfacet) of metals' close-packed faces, in which the substrate's metal changes"], "substrate": "The cell has Os₁₀₈ and one adatom, in 8.19 × 19.40 Å at 90°, and is 24.6 Å high. It was cut from the hcp crystal (a = 2.731 Å in r²SCAN+rVV10, and r²SCAN+rVV10's c/a of 1.578), with close-packed rows along x, and its lowest 54 atoms are held. The slab is the vicinal (1 0 -1 8) face, whose straight steps have no kinks and lie only four or five rows apart. The clean slab was relaxed in each semilocal method, also from one random shake, which found nothing lower by over 0.02 eV. No other reconstruction was tried, whatever the real face does.", "method": {"r²SCAN+rVV10": "Plane-wave PAW in the DFT code, with a cutoff of 570 eV (the middle of a smooth one), 4 × 2 k-points shifted off Γ, Gaussian smearing of 0.15 eV extrapolated to zero, and a dipole correction. Spin is collinear, with a free moment. Each site and saddle is converged to 0.03 eV/Å on DFT's own forces, and each saddle's DFT curvature along its path is negative or nearly zero, unless a doubt says otherwise. Forces had an SCF tolerance of 1e-6 eV an atom, which is looser than the default. Each energy had the default, and the program's search for lower electronic states.", "PBEsol": "Converged in the same way at its own lattice constant (-0.1%), with a cutoff of 420 eV. Its points began at r²SCAN+rVV10's, and it had no search of its own for other sites or paths.", "RPBE": "Converged in the same way at its own lattice constant (+1.2%), with a cutoff of 420 eV. Its points began at r²SCAN+rVV10's, and it had no search of its own for other sites or paths.", "search": "The learned potential PET-OMat-S v1.0.0, corrected to this case's 28 r²SCAN+rVV10 points, proposed the structures. From 18 unlike places it found 11 sites and traced 5 paths between sites, and 3 exchanges with one surface atom, of which DFT followed the lowest if it came within about 0.6 eV of the hops. Every energy here is DFT's, but which sites a saddle joins, and the stability of each point in other directions, rest on that corrected potential. An exchange that DFT didn't follow can still end far below the adatom's lowest site.", "left_out": "The energies have no zero-point or thermal part, and no spin–orbit coupling. The cell is neutral, and the surface has no defects but those named."}, "known_errors": ["Against 5 measured barriers along steps, r²SCAN+rVV10's median error is 35% (0.27 eV), and against 10 measured Ehrlich–Schwoebel barriers it is 0.15 eV (120% of their mean size), with 0.68 eV the worst. PBEsol's are 39% and 136%, and RPBE's 30% and 98%. Always guessing the median measured value would err by 18% and 0.05 eV (44%), so both miss our marks. It was noticed afterwards that one measured descent probably counts from a trap at the step's brink. Counted so, r²SCAN+rVV10's median error falls to 0.10 eV (85%), which still misses. Real steps have kinks, at which descent can be easier. On flat faces, mostly of metals, r²SCAN+rVV10's barriers have a median error of 26% against 87 measurements, which misses our mark of 20%.", "Against 26 measured adsorption energies of metal atoms, nearly all on metals, r²SCAN+rVV10's median error is 26% (0.53 eV; always guessing the measured median gives 15%), and it binds too strongly in 21. That misses our mark of 10%.", "A harder search from other starts, begun on another potential, was made for 7 random cases of this sort (1 slower one had not ended, and may do worse). It changed none of 27 barriers by over 0.03 eV, and 1 more had a value in only one of the searches. Rearranged structures are only met by chance, and it met one over 0.1 eV below the usual search's lowest in none of those cases.", "In 4 random cases at steps, one more layer with a finer k-mesh and more vacuum changed barriers by a mean of 0.02 eV (4% of their mean size) and at most 0.05 eV, and adsorption energies by a mean of 0.01 eV (1% or less of their mean size) and at most 0.01 eV. It changed one case's Ehrlich–Schwoebel barriers by more, from +0.09 to -0.06 eV by a hop, and from -0.07 to -0.16 by exchange. Wider terraces weren't tried. "], "meanings": "An adsorption energy is from the clean slab and the free atom, and is negative where the atom binds. The terrace's hop runs along the step, between the first and second rows behind the edge's own. A barrier for descending counts from the lowest site at the brink, or from the terrace's if the brink has none. An Ehrlich–Schwoebel barrier is the descent's saddle less that of the terrace's hop. In an exchange the adatom takes the place of an atom of the edge, and pushes it out to the step's foot. Exchange on the terrace and along the foot isn't covered, though on some (100) faces it is the terrace's easier move.", "energies_eV": {"barrier for hopping on the terrace": {"r²SCAN+rVV10": 0.287, "PBEsol": 0.364, "RPBE": 0.297}, "barrier for hopping along the step's foot": {"r²SCAN+rVV10": 0.828, "PBEsol": 1.008, "RPBE": 0.836}, "barrier for descending by a hop": {"r²SCAN+rVV10": 0.574, "PBEsol": 0.622, "RPBE": 0.479}, "adsorption energy at the step's foot": {"r²SCAN+rVV10": -5.618, "PBEsol": -6.144, "RPBE": -4.842}}, "agreement_between_methods": ["The barrier for hopping along the step's foot spans 0.180 eV among these 3 methods, or 20% of their mean size.", "The adsorption energy at the step's foot spans 1.302 eV among these 3 methods, or 24% of their mean size.", "They agree on the sign of each energy that more than one of them gives."], "rates_per_second": {"about": "At 25, 100, 250 and 400 °C, for crossing one copy of that saddle from the site that its barrier counts from, by transition-state theory with no tunnelling or recrossing. Every method takes r²SCAN+rVV10's prefactors, which treat the adatom alone, on a held slab, as a quantum harmonic oscillator. The prefactors haven't been checked against measurements, and an error of 0.1 eV in a barrier changes a rate 49-fold at 25 °C and 5.6-fold at 400 °C.", "hopping on the terrace": {"prefactor": "3.0e12, 3.0e12, 3.0e12, 3.0e12 (from vibrations of 3.7, 3.7 and 6.9 THz at the site, and 4.7 and 6.9 THz across the saddle)", "r²SCAN+rVV10": "4.2e7, 4.0e8, 5.2e9, 2.1e10", "PBEsol": "2.1e6, 3.6e7, 9.3e8, 5.6e9", "RPBE": "2.9e7, 2.9e8, 4.1e9, 1.8e10", "fastest_over_slowest": "20, 11, 5.5, 3.8"}, "hopping along the step's foot": {"prefactor": "6.5e12, 6.5e12, 6.4e12, 6.4e12 (from vibrations of 4.2, 4.5 and 6.7 THz at the site, and 2.8 and 7.2 THz across the saddle)", "r²SCAN+rVV10": "6.6e-2, 4.2e1, 6.8e4, 4.0e6", "PBEsol": "6.0e-5, 1.6e-1, 1.2e3, 1.8e5", "RPBE": "4.8e-2, 3.3e1, 5.7e4, 3.5e6", "fastest_over_slowest": "1.1e3, 2.7e2, 54, 22"}, "descending by a hop": {"prefactor": "3.3e12, 3.2e12, 3.2e12, 3.2e12 (from vibrations of 3.4, 3.6 and 7.0 THz at the site, and 3.9 and 7.0 THz across the saddle)", "r²SCAN+rVV10": "6.5e2, 5.7e4, 9.6e6, 1.6e8", "PBEsol": "1.0e2, 1.3e4, 3.3e6, 7.1e7", "RPBE": "2.6e4, 1.1e6, 7.9e7, 8.4e8", "fastest_over_slowest": "2.6e2, 85, 24, 12"}}, "sites_and_saddles_in_r²SCAN+rVV10": {"terrace site": {"nearest_neighbours_A": "3 Os at 2.45", "distance_beyond_the_edge's_row_A": -3.01, "height_over_the_edge's_row_A": 1.87, "most_displaced_atom_of_the_slab": "Os, by 0.07 Å", "adatom's_Bader_charge_e": 0.46, "adatom's_Hirshfeld_moment_muB": 3.32, "cell's_moment_muB": 3.38, "change_in_the_work_function_eV": -0.35, "atoms_around_the_adatom_A": "Fe 0.00 0.00 0.00; Os 0.00 -1.20 -2.13; Os -1.41 1.22 -1.60; Os 1.41 1.22 -1.60; Os 0.00 3.39 -1.16; Os 2.74 -1.15 -2.15; Os -2.74 -1.15 -2.15; Os 0.00 0.87 -3.85"}, "saddle on the terrace": {"energy_over_the_terrace_site_eV": 0.287, "nearest_neighbours_A": "1 Os at 2.39, 1 Os at 2.40", "distance_beyond_the_edge's_row_A": -3.47, "height_over_the_edge's_row_A": 1.94, "most_displaced_atom_of_the_slab": "Os, by 0.08 Å", "adatom's_Bader_charge_e": 0.47, "adatom's_Hirshfeld_moment_muB": 3.33, "cell's_moment_muB": 4.96, "change_in_the_work_function_eV": -0.37, "adatom's_rough_share_of_the_motion_along_the_path": 0.98, "atoms_around_the_adatom_A": "Fe 0.00 0.00 0.00; Os 0.82 -0.75 -2.12; Os -0.63 1.71 -1.57; Os -1.92 -0.69 -2.07; Os 2.14 1.64 -1.56; Os -0.57 -2.97 -2.63; Os -3.33 1.65 -1.59; Os 0.78 3.85 -1.12; Os 0.78 1.33 -3.81; Os 3.54 -0.69 -2.12"}, "site at the brink": {"energy_over_the_terrace_site_eV": 0.066, "nearest_neighbours_A": "2 Os at 2.44, 1 Os at 2.46", "distance_beyond_the_edge's_row_A": -0.64, "height_over_the_edge's_row_A": 1.9, "most_displaced_atom_of_the_slab": "Os, by 0.06 Å", "adatom's_Bader_charge_e": 0.41, "adatom's_Hirshfeld_moment_muB": 3.23, "cell's_moment_muB": 1.11, "change_in_the_work_function_eV": -0.35, "atoms_around_the_adatom_A": "Fe 0.00 0.00 0.00; Os -1.40 1.09 -1.68; Os 1.40 1.09 -1.68; Os 0.00 -1.15 -2.17; Os 2.74 -1.11 -2.18; Os -2.74 -1.11 -2.18; Os 0.00 0.88 -3.85"}, "saddle of the descent by a hop": {"energy_over_the_terrace_site_eV": 0.639, "nearest_neighbours_A": "2 Os at 2.38", "distance_beyond_the_edge's_row_A": 0.72, "height_over_the_edge's_row_A": 1.84, "most_displaced_atom_of_the_slab": "Os, by 0.04 Å", "adatom's_Bader_charge_e": 0.38, "adatom's_Hirshfeld_moment_muB": 3.49, "cell's_moment_muB": 2.2, "change_in_the_work_function_eV": -0.4, "adatom's_rough_share_of_the_motion_along_the_path": 0.99, "atoms_around_the_adatom_A": "Fe 0.00 0.00 0.00; Os 1.38 -0.29 -1.92; Os -1.38 -0.29 -1.92; Os 0.00 -2.44 -2.42; Os 0.00 -0.46 -4.11; Os 1.37 1.87 -3.56; Os -1.37 1.87 -3.56"}, "site at the step's foot": {"nearest_neighbours_A": "2 Os at 2.48, 2 Os at 2.63, 1 Os at 2.70", "distance_beyond_the_edge's_row_A": 2.28, "height_over_the_edge's_row_A": -0.06, "most_displaced_atom_of_the_slab": "Os, by 0.05 Å", "adatom's_Bader_charge_e": 0.52, "adatom's_Hirshfeld_moment_muB": 3.22, "cell's_moment_muB": 1.78, "change_in_the_work_function_eV": -0.09, "atoms_around_the_adatom_A": "Fe 0.00 0.00 0.00; Os -1.40 -0.08 -2.04; Os 1.40 -0.08 -2.04; Os -1.36 -2.21 -0.43; Os 1.36 -2.21 -0.43; Os 0.00 2.20 -1.56; Os 0.00 -2.42 -2.59; Os -2.74 2.20 -1.61; Os 2.74 2.20 -1.61; Os 0.00 1.14 -3.98"}, "saddle along the step's foot": {"energy_over_the_terrace_site_eV": -0.307, "nearest_neighbours_A": "1 Os at 2.37, 2 Os at 2.71, 1 Os at 2.80", "distance_beyond_the_edge's_row_A": 2.86, "height_over_the_edge's_row_A": -0.05, "most_displaced_atom_of_the_slab": "Os, by 0.08 Å", "adatom's_Bader_charge_e": 0.55, "adatom's_Hirshfeld_moment_muB": 3.36, "cell's_moment_muB": 3.82, "change_in_the_work_function_eV": -0.18, "adatom's_rough_share_of_the_motion_along_the_path": 0.98, "atoms_around_the_adatom_A": "Fe 0.00 0.00 0.00; Os 0.00 -0.67 -2.27; Os 1.35 1.61 -1.71; Os -1.36 1.61 -1.71; Os 0.00 -2.74 -0.59; Os 2.73 -0.64 -2.20; Os -2.74 -0.64 -2.20; Os 2.73 -2.79 -0.58; Os -2.74 -2.79 -0.58; Os 0.00 3.96 -1.24"}}, "clean_surface": {"work_function_eV": {"r²SCAN+rVV10": 5.12, "PBEsol": 5.11, "RPBE": 4.85}}, "free_atom": {"moment_muB": {"r²SCAN+rVV10": 4.0, "PBEsol": 4.0, "RPBE": 4.0}}, "run_times": ["r²SCAN+rVV10 relaxation of a bulk metal in the DFT code (2 atoms): 18 s on 8 vCPUs (AMD EPYC).", "r²SCAN+rVV10 relaxation of a clean slab (108 atoms): 120 s on one H100.", "search for sites and paths on the learned potential PET-OMat-S v1.0.0 (109 atoms): 319 s on 8 vCPUs (Intel Xeon).", "r²SCAN+rVV10 single points that steer the search in the DFT code, 6 runs (109 atoms): 53 to 78 s each on one H100.", "search for sites and paths on the learned potential PET-OMat-S v1.0.0, corrected to the DFT points so far, 3 runs (109 atoms): 119 to 239 s each on 8 vCPUs (Intel Xeon).", "r²SCAN+rVV10 points that settle a minimum, and its search for lower states, in the DFT code, 3 runs (109 atoms): 117 to 138 s each on one H100.", "r²SCAN+rVV10 points that settle a saddle, and its search for lower states, in the DFT code, 3 runs (109 atoms): 117 to 139 s each on one H100.", "r²SCAN+rVV10 single point of a clean slab, with the search for lower states, in the DFT code (108 atoms): 113 s on one H100.", "r²SCAN+rVV10 states of a free atom in the DFT code (1 atoms): 213 s on 8 vCPUs (AMD EPYC).", "r²SCAN+rVV10 single points for the adatom's vibrations in the DFT code, 6 runs (109 atoms): 83 to 115 s each on one H100.", "PBEsol relaxation of a bulk metal in the DFT code (2 atoms): 9 s on 8 vCPUs (AMD EPYC).", "PBEsol relaxation of a clean slab, 2 runs (108 atoms): 11 to 28 s each on one H100.", "PBEsol single point of a clean slab, with the search for lower states, in the DFT code (108 atoms): 26 s on one H100.", "PBEsol states of a free atom in the DFT code (1 atoms): 20 s on 8 vCPUs (AMD EPYC).", "PBEsol points that settle a minimum, and its search for lower states, in the DFT code, 3 runs (109 atoms): 37 to 52 s each on one H100.", "PBEsol points that settle a saddle, and its search for lower states, in the DFT code, 3 runs (109 atoms): 46 to 50 s each on one H100.", "RPBE relaxation of a bulk metal in the DFT code (2 atoms): 9 s on 8 vCPUs (AMD EPYC).", "RPBE relaxation of a clean slab, 2 runs (108 atoms): 13 to 44 s each on one H100.", "RPBE single point of a clean slab, with the search for lower states, in the DFT code (108 atoms): 28 s on one H100.", "RPBE states of a free atom in the DFT code (1 atoms): 76 s on 8 vCPUs (AMD EPYC).", "RPBE points that settle a minimum, and its search for lower states, in the DFT code, 3 runs (109 atoms): 36 to 43 s each on one H100.", "RPBE points that settle a saddle, and its search for lower states, in the DFT code, 3 runs (109 atoms): 43 to 51 s each on one H100."]}